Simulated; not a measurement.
{"formula": "Sc2CuAg", "space_group": "Fm-3m", "property": "orbital make-up of the electronic states", "method": {"name": "r²SCAN, with Löwdin's projections of the states", "program": "our DFT code", "known_error": "In our tests on 61 crystals, our DFT code and VASP agreed within 0.05 eV on a centre and 1 point on a share nine times in ten, but another choice of orbitals often changes a share by 10 to 60% of itself, and typically moves a centre by 0.1 eV, or by 0.3 for an early metal's d and 0.7 for a metal's p."}, "notes": ["Our DFT code projects the states on free atoms' orbitals, made orthogonal by Löwdin's method, and our own script averages over energy, so counts and shares are approximate.", "A shell's centre is the mean energy of the middle 80% of its filled states, over all its element's atoms, and its marks are the means around their 10% and 90% points. Its count includes its share of the bonds, so a formally empty shell has one too.", "Energies are from the Fermi level, and states are counted down to −12 eV, or −17 for Sc 3d. A shell may have gaps between its marks, so its centre is a mean and needn't be a level. Weight in a distant band can pull a mark far out, and the centre too.", "Densities of states are of both spins, and are converged to about 5%, except beside narrow peaks and in dips. Those at the Fermi level are averaged over about 0.1 eV, so beside a steep edge they take in its tail.", "The rest of the states lies in shells that aren't named, such as most elements' outer s, or in no orbital, as between the atoms. Most metals' empty p shells aren't projected on, so their neighbours' counts and shares take in part of that weight.", "The d shell of Sc is wide enough to take in part of the neighbours' states, so its weight in the filled states and at the Fermi level can be too high."], "caution": "The crystal's structure or ground state is in some doubt; see the notes after the results.", "values": {"filled_shells": {"Sc 3d": {"electrons_per_atom": 1.9, "centre_eV": -1.78, "lower_mark_eV": -4.9, "upper_mark_eV": -0.2}, "Cu 3d": {"electrons_per_atom": 9.7, "centre_eV": -3.16, "lower_mark_eV": -3.5, "upper_mark_eV": -2.7}, "Ag 4d": {"electrons_per_atom": 9.7, "centre_eV": -5.59, "lower_mark_eV": -5.8, "upper_mark_eV": -5.0}}, "states_at_the_fermi_level_per_eV_per_atom": 0.64, "mean_states_per_eV_per_atom_in_ranges_from_the_fermi_level": {"−1.5 to 0 eV": 0.59, "−0.3 to 0 eV": 0.63, "0 to 0.3 eV": 0.68, "0 to 1.5 eV": 1.03}, "shares_at_the_fermi_level_percent": {"Sc 3d": 63, "Cu 3d": 4, "Ag 4d": 2, "the rest": 31}, "states_at_the_fermi_level_per_eV_per_atom_of_its_element": {"Sc 3d": 0.8, "Cu 3d": 0.099, "Ag 4d": 0.062}}, "structure": {"cell": {"a": 6.666}, "sites": [["Sc", "8c", 0.25, 0.25, 0.25], ["Cu", "4a", 0, 0, 0], ["Ag", "4b", 0.5, 0.5, 0.5]], "relaxed_in": "r²SCAN", "starting_structure": "a calculated one from the Alexandria database"}, "ground_state": {"method": "r²SCAN", "program": "our DFT code", "energy_above_hull_meV_per_atom": 25, "magnetic_order": "none"}, "notes_on_the_results": {"notes": ["Within 1.5 eV of the Fermi level the density of states, per eV and atom and averaged over about 0.1 eV, is highest (2.35) at +0.60 eV. It stays above half of that from +0.43 to +0.72 eV. Within 1.5 eV of the Fermi level it is lowest (0.15) at +0.95 eV.", "The remaining notes are on the crystal's structure and ground state.", "Another structure of this formula, one from Alexandria in space group P4/mmm, lies 24 meV per atom below the crystal."]}, "run_times": {"this_property": ["Our DFT code, r²SCAN single point with density of states (4 atoms, 9×9×9 k-mesh, 17×17×17 k-mesh for the density of states): 18 s on 4 vCPUs (Intel Xeon)."]}}